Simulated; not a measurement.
{"formula": "CsSbF6", "space_group": "R-3", "property": "point defect", "of": {"defect": "Cl on F's site"}, "method": {"name": "r²SCAN supercell at one k-point, searched from several starting structures in PBEsol, corrected for its size, and set against HSE06's band edges", "program": "VASP 6.6.1, with our DFT code for the band edges and the permittivity, and pydefect 0.10.1 for the correction"}, "notes": ["Charges from +2 to −2 were calculated, in a supercell of 48 atoms whose images lie 9.5 Å apart. There, at one mean-value k-point, away from Γ, VASP relaxed 16 defect structures with PBEsol, and then, with r²SCAN, the best at each charge that the defect held. A relaxation stops, often at its first step in the second functional, once it is predicted to gain under 4 meV more in the first or 8 meV in the second, and that gain is counted. One that runs out of steps may have up to 50 meV left. The size correction (after Kumagai and Oba) uses a static permittivity of 4.6 to 4.8 by axis.", "An electron that might trap itself beside it wasn't sought. Only the nearest neighbours are listed, so longer bonds may be left out.", "The remaining notes are on the crystal's structure and ground state.", "The gap of a halide in r²SCAN is typically 25 to 35% too narrow, by our tests."], "caution": "Some of these results are doubtful; see the notes after them.", "values": {"stable_charges": null, "transition_levels": null, "formation_energy_with_fermi_level_at_valence_band_top_eV": null, "formation_energy_with_fermi_level_in_mid_gap_eV": null}, "structure": {"cell": {"a": 7.867, "c": 8.088}, "sites": [["Cs", "3a", 0, 0, 0], ["Sb", "3b", 0, 0, 0.5], ["F", "18f", 0.051, 0.2156, 0.6376]], "relaxed_in": "r²SCAN", "starting_structure": "a measured one from the Crystallography Open Database"}, "ground_state": {"method": "r²SCAN", "program": "our DFT code", "energy_above_hull_meV_per_atom": 0, "magnetic_order": "none"}, "notes_on_the_results": {"notes": ["The band edges are HSE06's, by our DFT code, 7.9 eV apart. Aligned by the mean electrostatic potential, HSE06's valence-band top lies 1.15 eV below r²SCAN's, and its conduction-band bottom 0.44 eV above r²SCAN's, whose gap is 6.27 eV with the supercell's settings. These values leave out spin–orbit coupling, which hardly changes the ground state's gap. Unless it is said below, a deep level stays put while those edges move, so its depth changes by that edge's shift.", "The defect's levels aren't settled, since at a charge of +2 the whole cell rearranged. Started from the same rearrangement, the perfect supercell gains nothing that matters in PBEsol, so the rearrangement is the defect's own, and reaches too far for this cell.", "The study goes on without counting those runs of the defect, so none of the numbers below is settled. That leaves no calculated state at a charge of +2, though one there may be stable. It may lie far lower, so any formation energy below may be far too high, and any charge beyond those that were calculated is a guess. As the Fermi level rises through the gap, the defect's charge goes from +1 to 0, then −2. (+1/0) lies 1.82 eV above the valence-band top and 6.03 eV below the conduction-band bottom. (0/−2) lies 7.51 eV above the valence-band top and 0.35 eV below the conduction-band bottom. It takes more than one electron at once, but there the charge −1 lies 0.06 eV higher, so near that a negative U isn't shown.", "At a charge of 0, it has 1 Sb at 2.31 Å and 1 Cs at 3.31 Å, where F had 1 Sb at 1.90 Å and 1 Cs at 3.11 Å, and lies 0.3 Å off the site. At a charge of +1, with one unpaired electron and 70% of the atoms' spin on one Cl, it has 1 F at 2.33 Å and 1 Sb at 2.50 Å, where F had 1 Sb at 1.90 Å, and lies 0.5 Å off the site. At a charge of −2, it has 2 Sb at 2.55 to 3.14 Å, 3 F at 2.66 to 2.75 Å and 2 Cs at 3.28 to 3.49 Å, where F had 1 Sb at 1.90 Å and 2 Cs at 3.11 to 3.31 Å, and lies 1.3 Å off the site, and 2 F atoms have moved 0.7 Å away from the defect's site.", "Formation energy, not settled: 0.51 eV with the Fermi level in mid-gap (−1.31 eV at the valence-band top and −0.18 eV at the conduction-band bottom), under the conditions of growth that favour the defect most, with chemical potentials, counted from the elements at 0 K, of −1.20 eV for Cl and −2.95 eV for F, in equilibrium with Cl₂ gas at 1000 K and 1 bar and solid CsSbClF₃ from the Materials Project. Where the energy is below zero, the defect would form until it had moved the Fermi level.", "At a charge of +1 the defect can capture an electron from the conduction-band bottom, which frees 6.03 eV. Its luminescence isn't settled, since its levels aren't, so these numbers are only for information. The atoms then move, by 8.8 amu^½ Å in mass-weighted distance, and give 2.13 eV to phonons, so the emission peaks at 3.90 eV. Of that relaxation, 0.55 eV is the correction for the cell's size, mostly for the ions' polarisation beyond it. The motion and its forces are only those within the cell. By the forces that set off that motion, the phonons' mean energy is 43 meV, and so the Huang–Rhys factor is 50. That makes the band 0.71 eV wide at half its height in the cold, and 0.86 eV at 300 K. The two states' parabolas cross 1.8 eV up, which is the classical barrier to capture without light. Any error in HSE06's gap passes into these energies.", "At a charge of +2 at least one starting structure didn't settle, or rearranged the whole cell, and is left out.", "These further numbers aren't settled. A state at a charge of +2 isn't counted, since the whole cell rearranged. If it is counted, then by r²SCAN's own states, at +2, +1, 0, −1 and −2, (+2/+1) lies 0.82 eV above the valence-band top."], "on_the_method": {"known_error": "This sort of defect wasn't checked systematically, but donors' levels deeper than 0.1 eV were 0.4 eV from measured ones on average, and anion vacancies' 0.6 eV; formation energies were 0.5 eV off for Schottky and Frenkel pairs, nearly all in halides, and a like calculation of neutral oxygen vacancies was 0.8 eV off."}}, "run_times": {"this_property": ["Our DFT code, r²SCAN single point (8 atoms, 81 k-points): 8 s on 4 vCPUs (Intel Xeon).", "Our DFT code, HSE06 single point with band energies (8 atoms, 54 k-points, bands at 1 k-point): 19 s on 16 vCPUs (AMD EPYC).", "Our DFT code, r²SCAN single point with band energies (8 atoms, 128 k-points, bands at 4 k-points): 13 s on 4 vCPUs (Intel Xeon).", "Our DFT code, r²SCAN DFPT Γ-point phonons, permittivity and Born charges with their ground state (8 atoms, 81 k-points, further k-points of its own for the field's response): 20 s on 16 vCPUs (AMD EPYC).", "pydefect, finite-size charge corrections, 17 runs: 2 s each on 4 vCPUs (Intel Xeon), summing to 34 s.", "Its runs, timed or not, include those on the perfect crystal, and any on an element, but not those behind its hull of competing phases."]}}